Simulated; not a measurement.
{"material": "amorphous Si₃N₄", "defect": "N vacancy", "method": "These results are calculated by density functional theory, in the hybrid HSE06 unless a key names another functional. The film is modelled by 6 periodic cells, with no surface, which were chosen from 32 for a low energy, a wide gap and few dangling bonds. First learned NEP potentials quenched them from the melt at about 20 K/ps and a chosen density, with springs against gas molecules, and the learned PET-MAD-S 1.6 annealed those. r²SCAN then aged each by keeping whichever of over 100 local disturbances lowered it, and r²SCAN+rVV10 relaxed it to zero stress. Plain r²SCAN then relaxed its atoms once more. Each site is a random N atom of a cell. The film only relaxes about the defect, and isn't melted or annealed with it. The search can move the defect by a bond or more, and to another place at each charge. Our plane-wave PAW DFT code relaxed each charge at fixed volume and spin, first in r²SCAN (500 eV) from distorted starts and from the neighbouring charges' structures, and then in HSE06 (450 eV) from the best of those, and at some sites also from the bond that two holes make in the cell with nothing added, at Γ. Spin–orbit coupling and zero-point motion are left out. Charged cells have Kumagai and Oba's correction, and vertical levels that of Gake et al., both in our own code, with the film's dielectric constants from perturbation theory in r²SCAN, at Γ in one to three of its cells. A carrier that is trapped away from the defect gets a point charge of its own, even in a neutral cell. Where such a neutral has one pair and no spin, the defect's point charge is shifted by the dipole of the ions' moves. With a distant carrier the correction is rough, and can be off by more than the error stated below.", "known_error": "In our tests, mostly on vacancies, H and main-group guests in oxides and nitrides, a site's thermodynamic level in HSE06 moved by 0.05 eV in VASP at the same structures (root mean square), by 0.2 in a cell four times as large, and by 0.2 with 60% more starts, which moved a mean of six sites by 0.1. Most hardly moved, and a few by 1 eV or more. Those starts moved HSE06's vertical levels by 0.4 eV, and formation energies in both HSE06 and r²SCAN by 0.2, apart from two sites in Si₃N₄. Where we compared them, HSE06's gaps of such cells lay from about 1.5 eV under measured ones (SiO₂ and AlN) to about 1 over (Nb₂O₅), so whether a level near an edge is in a real film's gap isn't settled.", "check_against_measurements": "We found no measured level of an identified defect in an amorphous nitride. In HSE06, eleven vertical levels in amorphous oxides were 0.9 eV from measured absorption, photoemission and detrapping energies (root mean square), which misses our bar of 0.6, though an absorption also has the attraction that these leave out. The error in a change was 1.2 eV, against 2.1 for predicting none. HSE06's thermodynamic levels in two silicate glasses failed against redox potentials in melts: under 80% of pairs were in order, and changes were worse than predicting none. A melt compensates each charge and these cells don't, and the errors follow the defect's charge, by about 1 eV for each unit.", "warnings": ["Some of these results are doubtful; see the notes after them."], "definitions": "A level is the Fermi level at which two relaxed charges are equal in energy, whatever barrier lies between them. A vertical level keeps the atoms of its first charge, and has no attraction between electron and hole. Each method's edges are its own highest filled and lowest empty levels of the same cell with nothing added. They can be tail states, and they and the film's own traps can lie on the miscoordinated atoms that a fast quench leaves. U is the level at which a charge gains an electron less that at which it loses one. It is given only at sites where every carrier is on or beside the defect, so its mean needn't be the difference of the mean levels. A carrier counts as spread if under about half of it lies in a sphere of 15 atoms' volume. So small a cell can't hold a shallow, hydrogen-like state. A state with no unpaired electron is spin-restricted. Each method has its own state of each charge, which is the lowest that it found before any correction, except that one with a spread carrier has to be 0.7 eV lower to count, and one with a carrier trapped elsewhere 0.5 eV. Charges that weren't tried can be lower, as the film itself can trap further carriers. A bond is any contact within 0.45 Å of the covalent radii's sum that no third atom bridges at over 80°. But two cations, or two anions, that have two N or O neighbours in common count as bonded only if they share a filled orbital near the gap. Formation energies have the Fermi level at the method's own valence edge, and exchange atoms with N₂ molecules. They leave out what the glass itself gained, where undoing the defect shows a gain. That as first relaxed is of the vacancy where it was made, with no search.", "charges_tried": ["+3", "+2", "+1", "0", "−1"], "sites": 12, "levels": [{"charges": "+3/+2", "above_valence_edge_in_hse06_ev": null, "below_conduction_edge_in_hse06_ev": null, "above_valence_edge_by_site_in_hse06_ev": [0.39, 0.02, -0.65, -0.24, 0.0, 0.48, null, null, 0.16, 0.32, -0.75, -0.59], "above_valence_edge_where_all_carriers_are_on_or_beside_the_defect_in_hse06_ev": null, "above_valence_edge_in_r2scan_ev": null, "notes_on_hse06": ["At 5 of the 12 sites it lies below the valence edge, so charge +3 is at best metastable.", "At 4 of the 12 sites a carrier lies mainly on the film's atoms beyond the defect's first neighbours at charge +2, in a trap that the film has anyway or that the defect made, or the defect has moved.", "At 3 of the 12 sites a carrier lies mainly on the film's atoms beyond the defect's first neighbours at charge +3 and +2, in a trap that the film has anyway or that the defect made, or the defect has moved.", "At 2 of the 12 sites there is no value, as our model of point charges can't reliably place the carriers of charge +3.", "At 1 of the 12 sites neither charge is the lowest anywhere in the gap."]}, {"charges": "+2/+1", "above_valence_edge_in_hse06_ev": {"mean": 0.15, "standard_deviation": 0.49, "sites": 12}, "below_conduction_edge_in_hse06_ev": {"mean": 4.06, "standard_deviation": 0.46, "sites": 12}, "above_valence_edge_by_site_in_hse06_ev": [-0.14, 0.08, 0.25, 0.1, 0.21, -0.24, 1.63, 0.05, -0.26, 0.14, 0.12, -0.09], "above_valence_edge_where_all_carriers_are_on_or_beside_the_defect_in_hse06_ev": {"mean": 0.35, "standard_deviation": 0.87, "sites": 4}, "above_valence_edge_in_r2scan_ev": {"mean": -0.37, "standard_deviation": 0.51, "sites": 12}, "notes_on_hse06": ["At 8 of the 12 sites a carrier lies mainly on the film's atoms beyond the defect's first neighbours at charge +2, in a trap that the film has anyway or that the defect made, or the defect has moved.", "At 4 of the 12 sites it lies below the valence edge, so charge +2 is at best metastable."]}, {"charges": "+1/0", "above_valence_edge_in_hse06_ev": {"mean": 2.41, "standard_deviation": 0.37, "sites": 12}, "below_conduction_edge_in_hse06_ev": {"mean": 1.8, "standard_deviation": 0.35, "sites": 12}, "above_valence_edge_by_site_in_hse06_ev": [2.06, 2.46, 2.49, 2.29, 2.73, 2.02, 3.14, 2.29, 2.58, 2.43, 2.69, 1.74], "above_valence_edge_where_all_carriers_are_on_or_beside_the_defect_in_hse06_ev": {"mean": 2.39, "standard_deviation": 0.4, "sites": 10}, "above_valence_edge_in_r2scan_ev": {"mean": 1.7, "standard_deviation": 0.35, "sites": 12}, "notes_on_hse06": ["At 2 of the 12 sites a carrier lies mainly on the film's atoms beyond the defect's first neighbours at charge 0, in a trap that the film has anyway or that the defect made, or the defect has moved."]}, {"charges": "0/−1", "above_valence_edge_in_hse06_ev": {"mean": 2.58, "standard_deviation": 0.58, "sites": 12}, "below_conduction_edge_in_hse06_ev": {"mean": 1.63, "standard_deviation": 0.5, "sites": 12}, "above_valence_edge_by_site_in_hse06_ev": [2.39, 2.45, 2.9, 1.76, 3.1, 2.36, 3.57, 3.24, 2.75, 2.51, 2.4, 1.53], "above_valence_edge_where_all_carriers_are_on_or_beside_the_defect_in_hse06_ev": {"mean": 2.57, "standard_deviation": 0.64, "sites": 10}, "above_valence_edge_in_r2scan_ev": {"mean": 1.99, "standard_deviation": 0.57, "sites": 12}, "notes_on_hse06": ["At 2 of the 12 sites a carrier lies mainly on the film's atoms beyond the defect's first neighbours at charge 0, in a trap that the film has anyway or that the defect made, or the defect has moved."]}, {"charges": "+3/+1", "above_valence_edge_in_hse06_ev": null, "below_conduction_edge_in_hse06_ev": null, "above_valence_edge_by_site_in_hse06_ev": [0.12, 0.05, -0.2, -0.07, 0.1, 0.12, null, null, -0.05, 0.23, -0.32, -0.34], "above_valence_edge_where_all_carriers_are_on_or_beside_the_defect_in_hse06_ev": null, "above_valence_edge_in_r2scan_ev": null, "notes_on_hse06": ["At 5 of the 12 sites it lies below the valence edge, so charge +3 is at best metastable.", "At 3 of the 12 sites a carrier lies mainly on the film's atoms beyond the defect's first neighbours at charge +3, in a trap that the film has anyway or that the defect made, or the defect has moved.", "At 2 of the 12 sites there is no value, as our model of point charges can't reliably place the carriers of charge +3."]}, {"charges": "+1/−1", "above_valence_edge_in_hse06_ev": {"mean": 2.5, "standard_deviation": 0.45, "sites": 12}, "below_conduction_edge_in_hse06_ev": {"mean": 1.71, "standard_deviation": 0.38, "sites": 12}, "above_valence_edge_by_site_in_hse06_ev": [2.22, 2.46, 2.7, 2.02, 2.92, 2.19, 3.35, 2.76, 2.66, 2.47, 2.54, 1.64], "above_valence_edge_in_r2scan_ev": {"mean": 1.84, "standard_deviation": 0.43, "sites": 12}}], "vertical_levels": [{"from_charge": "+3", "to_charge": "+2", "above_valence_edge_in_hse06_ev": null, "below_conduction_edge_in_hse06_ev": null, "above_valence_edge_by_site_in_hse06_ev": [2.23, 2.78, 1.57, null, 2.35, 2.18, null, null, null, 2.58, null, 1.5], "notes_on_hse06": ["At 5 of the 12 sites there is no value, as a carrier lay away from the defect, the orbital nearest the gap wasn't the defect's, the changed state wasn't found on it, a calculation failed, or a relaxed state is in doubt. Any mean leaves such sites out."]}, {"from_charge": "+2", "to_charge": "+3", "above_valence_edge_in_hse06_ev": {"mean": -0.79, "standard_deviation": 0.65, "sites": 3}, "below_conduction_edge_in_hse06_ev": {"mean": 4.95, "standard_deviation": 0.48, "sites": 3}, "above_valence_edge_by_site_in_hse06_ev": [null, null, null, null, null, -0.99, -0.06, null, null, -1.31, null, null], "notes_on_hse06": ["At 9 of the 12 sites there is no value, as a carrier lay away from the defect, the orbital nearest the gap wasn't the defect's, the changed state wasn't found on it, a calculation failed, or a relaxed state is in doubt. Any mean leaves such sites out.", "At 3 of the 12 sites it lies within the valence band."]}, {"from_charge": "+2", "to_charge": "+1", "above_valence_edge_in_hse06_ev": {"mean": 1.95, "standard_deviation": 1.1, "sites": 4}, "below_conduction_edge_in_hse06_ev": {"mean": 2.28, "standard_deviation": 1.09, "sites": 4}, "above_valence_edge_by_site_in_hse06_ev": [0.88, null, null, null, null, 1.91, 3.48, null, null, 1.55, null, null], "notes_on_hse06": ["At 8 of the 12 sites there is no value, as a carrier lay away from the defect, the orbital nearest the gap wasn't the defect's, the changed state wasn't found on it, or a calculation failed. Any mean leaves such sites out."]}, {"from_charge": "+1", "to_charge": "+2", "above_valence_edge_in_hse06_ev": {"mean": -0.87, "sites": 1}, "below_conduction_edge_in_hse06_ev": {"mean": 5.01, "sites": 1}, "above_valence_edge_by_site_in_hse06_ev": [null, null, null, null, null, null, null, null, null, -0.87, null, null], "notes_on_hse06": ["At 11 of the 12 sites there is no value, as a carrier lay away from the defect, the orbital nearest the gap wasn't the defect's, the changed state wasn't found on it, or a calculation failed. Any mean leaves such sites out.", "At 1 of the 12 sites it lies within the valence band."]}, {"from_charge": "+1", "to_charge": "0", "above_valence_edge_in_hse06_ev": {"mean": 3.71, "standard_deviation": 0.29, "sites": 5}, "below_conduction_edge_in_hse06_ev": {"mean": 0.57, "standard_deviation": 0.28, "sites": 5}, "above_valence_edge_by_site_in_hse06_ev": [null, 4.17, 3.38, 3.72, null, null, null, 3.54, null, null, 3.72, null], "notes_on_hse06": ["At 7 of the 12 sites there is no value, as a carrier lay away from the defect, the orbital nearest the gap wasn't the defect's, the changed state wasn't found on it, or a calculation failed. Any mean leaves such sites out."]}, {"from_charge": "0", "to_charge": "+1", "above_valence_edge_in_hse06_ev": {"mean": 0.83, "standard_deviation": 0.51, "sites": 10}, "below_conduction_edge_in_hse06_ev": {"mean": 3.38, "standard_deviation": 0.41, "sites": 10}, "above_valence_edge_by_site_in_hse06_ev": [0.67, 0.96, 1.65, 0.53, 0.76, 0.41, 1.57, 1.17, null, null, 0.6, 0.02], "notes_on_hse06": ["At 2 of the 12 sites there is no value, as a carrier lay away from the defect, the orbital nearest the gap wasn't the defect's, the changed state wasn't found on it, or a calculation failed. Any mean leaves such sites out."]}, {"from_charge": "0", "to_charge": "−1", "above_valence_edge_in_hse06_ev": {"mean": 3.48, "standard_deviation": 0.53, "sites": 8}, "below_conduction_edge_in_hse06_ev": {"mean": 0.73, "standard_deviation": 0.43, "sites": 8}, "above_valence_edge_by_site_in_hse06_ev": [3.56, 3.45, 4.01, 2.99, null, 3.29, null, 4.21, null, null, 3.73, 2.6], "notes_on_hse06": ["At 4 of the 12 sites there is no value, as a carrier lay away from the defect, the orbital nearest the gap wasn't the defect's, the changed state wasn't found on it, or a calculation failed. Any mean leaves such sites out."]}, {"from_charge": "−1", "to_charge": "0", "above_valence_edge_in_hse06_ev": {"mean": 1.26, "standard_deviation": 0.65, "sites": 11}, "below_conduction_edge_in_hse06_ev": {"mean": 2.96, "standard_deviation": 0.57, "sites": 11}, "above_valence_edge_by_site_in_hse06_ev": [1.32, 1.55, 1.38, 0.8, 2.0, 1.44, 1.66, 2.2, 1.06, 0.08, null, 0.34], "notes_on_hse06": ["At 1 of the 12 sites there is no value, as a carrier lay away from the defect, the orbital nearest the gap wasn't the defect's, the changed state wasn't found on it, or a calculation failed. Any mean leaves such sites out."]}], "u_by_charge_in_hse06_ev": {"+2": null, "+1": {"mean": 1.99, "standard_deviation": 0.42, "sites": 3}, "0": {"mean": 0.18, "standard_deviation": 0.44, "sites": 10}}, "neutral_formation_energy_as_first_relaxed_in_hse06_ev": {"mean": 3.97, "standard_deviation": 0.84, "sites": 12}, "neutral_formation_energy_as_first_relaxed_in_r2scan_ev": {"mean": 4.06, "standard_deviation": 0.82, "sites": 12}, "states_in_hse06": [{"charge": "+3", "sites_by_where_its_carriers_lie": {"on or beside the defect": 7, "some trapped elsewhere in the film": 3, "bound, but perhaps away from the defect": 2}, "sites_where_it_is_the_lowest_of_the_charges_tried_somewhere_in_the_gap": 4, "sites_where_the_lowest_charge_is_unknown_as_one_has_no_energy": 2, "sites_by_unpaired_electrons": {"0": 12}, "sites_with_a_new_bond_between_anions": {"N–N": 5}, "formation_energy_in_hse06_ev": null, "formation_energy_in_r2scan_ev": null}, {"charge": "+2", "sites_by_where_its_carriers_lie": {"some trapped elsewhere in the film": 8, "on or beside the defect": 4}, "sites_where_it_is_the_lowest_of_the_charges_tried_somewhere_in_the_gap": 5, "sites_where_the_lowest_charge_is_unknown_as_one_has_no_energy": 2, "sites_by_unpaired_electrons": {"1": 12}, "sites_by_element_with_most_spin": {"N": 9, "Si": 3}, "formation_energy_in_hse06_ev": {"mean": 0.52, "standard_deviation": 1.34, "sites": 12}, "formation_energy_in_r2scan_ev": {"mean": 1.87, "standard_deviation": 1.34, "sites": 12}}, {"charge": "+1", "sites_by_where_its_carriers_lie": {"on or beside the defect": 12}, "sites_where_it_is_the_lowest_of_the_charges_tried_somewhere_in_the_gap": 10, "sites_where_the_lowest_charge_is_unknown_as_one_has_no_energy": 2, "sites_by_unpaired_electrons": {"0": 12}, "formation_energy_in_hse06_ev": {"mean": 0.67, "standard_deviation": 0.96, "sites": 12}, "formation_energy_in_r2scan_ev": {"mean": 1.5, "standard_deviation": 0.94, "sites": 12}}, {"charge": "0", "sites_by_where_its_carriers_lie": {"on or beside the defect": 10, "some trapped elsewhere in the film": 2}, "sites_where_it_is_the_lowest_of_the_charges_tried_somewhere_in_the_gap": 6, "sites_where_the_lowest_charge_is_unknown_as_one_has_no_energy": 2, "sites_by_unpaired_electrons": {"1": 12}, "sites_by_element_with_most_spin": {"Si": 12}, "formation_energy_in_hse06_ev": {"mean": 3.08, "standard_deviation": 0.78, "sites": 12}, "formation_energy_in_r2scan_ev": {"mean": 3.19, "standard_deviation": 0.75, "sites": 12}}, {"charge": "−1", "sites_by_where_its_carriers_lie": {"on or beside the defect": 12}, "sites_where_it_is_the_lowest_of_the_charges_tried_somewhere_in_the_gap": 10, "sites_where_the_lowest_charge_is_unknown_as_one_has_no_energy": 2, "sites_by_unpaired_electrons": {"0": 12}, "formation_energy_in_hse06_ev": {"mean": 5.66, "standard_deviation": 0.91, "sites": 12}, "formation_energy_in_r2scan_ev": {"mean": 5.19, "standard_deviation": 0.88, "sites": 12}}], "film": {"cells": 6, "atoms_in_a_cell": {"N": 64, "Si": 48}, "atoms_of_all_its_cells_by_number_of_bonds_in_r2scan": {"N": {"2": 9, "3": 355, "4": 20}, "Si": {"4": 277, "5": 11}}, "density_in_r2scan_rvv10_g_per_cm3": 3.07, "static_dielectric_constant_in_r2scan": 8.51, "electronic_dielectric_constant_in_r2scan": 4.21, "gap_in_hse06_ev": 4.21, "gap_in_r2scan_ev": 3.29, "cells_found_to_trap_one_hole_stably_with_nothing_added_in_hse06": "6 of 6", "level_of_that_hole_above_valence_edge_in_hse06_ev": {"mean": 0.37, "standard_deviation": 0.08, "sites": 6}, "cells_found_to_trap_one_electron_stably_with_nothing_added_in_hse06": "6 of 6", "level_of_that_electron_above_valence_edge_in_hse06_ev": {"mean": 3.05, "standard_deviation": 0.23, "sites": 6}}, "notes_on_the_results": {"warnings": ["In Si₃N₄, in both HSE06 and r²SCAN, a longer search lowered a few sites of defects in place of N by 2 eV or more, as the network rebonded about them, so these formation energies are the least settled."]}, "run_times": ["a batch of r²SCAN relaxations in our DFT code, 332 runs (111 to 112 atoms): 10 to 713 s each on 16 vCPUs (AMD EPYC).", "a batch of HSE06 relaxations in our DFT code, 84 runs (2 to 112 atoms): 13 to 470 s each on 16 vCPUs (AMD EPYC).", "a batch of HSE06 single points in our DFT code, 12 runs (111 atoms): 84 to 265 s each on 16 vCPUs (AMD EPYC, Intel Xeon).", "a further HSE06 relaxation in our DFT code, 15 runs (111 atoms): 36 to 354 s each on 16 vCPUs (AMD EPYC, Intel Xeon).", "a further r²SCAN relaxation in our DFT code, 11 runs (111 atoms): 6 to 47 s each on 16 vCPUs (AMD EPYC, Intel Xeon).", "a further HSE06 single point in our DFT code, 2 runs (111 atoms): 69 to 118 s each on 16 vCPUs (Intel Xeon)."]}